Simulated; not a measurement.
{"formula": "Ga7AlP8", "space_group": "F-43m", "property": "Raman spectrum", "method": {"name": "harmonic modes at Γ, from force constants, Born charges and Raman tensors by perturbation theory in r²SCAN, with Placzek's formula for a powder's areas at 532 nm and 300 K, off resonance", "program": "The DFT code, with our own scripts for the modes, their symmetries and their areas", "known_error": "In our tests on 40 insulators, half of 110 measured Raman lines were met within 1.4%, and nine in ten within 7%; the line of largest area was the one that is measured strongest in 8 of 10 crystals (whose spectra we took from memory), and no efficiency was set against a measured one."}, "notes": ["Strongest means of largest area. Widths aren't calculated, and a narrow line may stand taller.", "The remaining notes are on the crystal's structure and ground state.", "The gap in r²SCAN is typically 20 to 30% too narrow, by our tests."], "caution": "Some of these results are doubtful; see the notes after them.", "values": {"lines_allowed_by_symmetry": 14, "strongest_line_cm-1": 357, "strongest_line_percent_of_area": 64, "strongest_line_efficiency_1e-9_per_cm_per_sr": 440, "total_efficiency_1e-9_per_cm_per_sr": 690, "lines": [{"frequency_cm-1": 85, "symmetry": "E", "area_percent_of_strongest": 1, "kinetic_energy_and_motion": "Ga 74%, P 26%"}, {"frequency_cm-1": 90, "symmetry": "T2", "area_percent_of_strongest": "<1", "kinetic_energy_and_motion": "Ga 66%, P 28%"}, {"frequency_cm-1": 122, "symmetry": "T2", "area_percent_of_strongest": 3, "kinetic_energy_and_motion": "Ga 56%, P 27%, Al 17%"}, {"frequency_cm-1": 233, "symmetry": "A1", "area_percent_of_strongest": "<1", "kinetic_energy_and_motion": "Ga 99%"}, {"frequency_cm-1": 241, "symmetry": "T2", "area_percent_of_strongest": "<1", "kinetic_energy_and_motion": "Ga 96%"}, {"frequency_cm-1": 277, "symmetry": "T2", "area_percent_of_strongest": "<1", "kinetic_energy_and_motion": "Ga 65%, P 18%, Al 17%"}, {"frequency_cm-1": 354, "symmetry": "E", "area_percent_of_strongest": "<1", "kinetic_energy_and_motion": "P 75%, Ga 25%; stretches Ga–P"}, {"frequency_cm-1": 355, "symmetry": "T2", "area_percent_of_strongest": 27, "kinetic_energy_and_motion": "P 79%, Ga 21%; stretches Ga–P"}, {"frequency_cm-1": 357, "symmetry": "T2", "area_percent_of_strongest": 100, "kinetic_energy_and_motion": "P 71%, Ga 29%; stretches Ga–P"}, {"frequency_cm-1": 366, "symmetry": "E", "area_percent_of_strongest": "<1", "kinetic_energy_and_motion": "P 99%; stretches Ga–P"}, {"frequency_cm-1": 369, "symmetry": "A1", "area_percent_of_strongest": "<1", "kinetic_energy_and_motion": "P 100%; stretches Ga–P"}, {"frequency_cm-1": 369, "symmetry": "T2", "area_percent_of_strongest": 1, "kinetic_energy_and_motion": "P 98%; stretches Ga–P"}, {"frequency_cm-1": 377, "symmetry": "A1", "area_percent_of_strongest": 10, "kinetic_energy_and_motion": "P 99%"}, {"frequency_cm-1": 436, "symmetry": "T2", "area_percent_of_strongest": 12, "kinetic_energy_and_motion": "Al 55%, P 44%; stretches Al–P"}], "optical_modes_by_where_symmetry_allows_them": {"Raman": "3A1 + 3E", "Raman and infrared": "8T2", "neither Raman nor infrared": "4T1"}, "mean_electronic_permittivity": 9.11}, "structure": {"cell": {"a": 10.912}, "sites": [["Ga", "4a", 0, 0, 0], ["Ga", "24g", 0.0001, 0.25, 0.25], ["Al", "4b", 0.5, 0.5, 0.5], ["P", "16e", 0.375, 0.375, 0.375], ["P", "16e", 0.875, 0.875, 0.875]], "relaxed_in": "r²SCAN", "starting_structure": "an ordered model of a disordered alloy, made by putting other elements into a structure from the Materials Project or the Crystallography Open Database and relaxing it with the learned potential PET-OMat"}, "ground_state": {"method": "r²SCAN", "program": "dft", "energy_above_hull_meV_per_atom": 2, "magnetic_order": "none"}, "notes_on_the_results": {"notes": ["A spectrum might not resolve the strongest and the line at 355.3 cm⁻¹. As one line, they would have an efficiency of 557 × 10⁻⁹ per cm and steradian, but only vibrations that symmetry makes equal count as one line here.", "With a least direct gap of only 1.91 eV in r²SCAN, the Raman strengths are rough, and in our test a gap of 1.2 eV gave ZnO the wrong strongest line. They grow fast as a gap narrows, so any error in the gap shows in them, and a laser of 2.33 eV that is near the real gap, or above it, gives other strengths, by resonance.", "Polar modes are given at their transverse frequencies, with only the Raman area that is scattered within about 15 cm⁻¹ of those. Their longitudinal and oblique waves scatter at other frequencies, up to 448 cm⁻¹, and are left out of the lines, the total and the shares.", "A separate calculation of its harmonic spectrum, by frozen waves, found no imaginary mode at its own wavevectors."]}, "run_times": {"this_property": ["r²SCAN DFPT Γ-point phonons, permittivity and Born charges with their ground state (16 atoms, 4×4×4 k-mesh, 4×4×4 k-mesh for the density and further k-points of its own for the field's response): 49 s on 16 vCPUs (AMD EPYC).", "r²SCAN DFPT Raman tensors and χ⁽²⁾ with their ground state (16 atoms, 3×3×3 k-mesh, 5×5×5 k-mesh for the density and further k-points of its own for the field's response): 2.3 min on 16 vCPUs (AMD EPYC).", "Together these used 49 vCPU-minutes."]}}